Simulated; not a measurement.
{"formula": "SrCaSn6", "space_group": "P4/mmm", "property": "plasma frequency and Fermi velocity", "method": {"name": "r²SCAN", "program": "The DFT code and BoltzTraP2 26.3.1", "known_error": "In our tests on 28 metals, its plasma frequencies missed the measured ones by 13% in the median and were mostly too high, most of all in the magnets Fe and FeSn, at 1.7 and 2.6 times the measured."}, "notes": ["BoltzTraP2 interpolated the bands from 4000 irreducible k-points. The sums over the Fermi surface are at 300 K, without spin–orbit coupling. The plasma frequency is Drude's, unscreened. All electrons are taken to have one mean free path λ, which isn't calculated. Correlations that make electrons heavier are left out.", "The remaining notes are on the crystal's structure and ground state.", "r²SCAN puts grey tin, the reference for Sn, about 0.1 eV per atom too far below white tin, the metal (against the real difference in Mehl et al., arXiv:2010.07168). So a metal's formation energy can be about 0.1 eV too high for each Sn atom, as our fit to measured intermetallics also finds, with a wide scatter. That changes its energy above the hull only where elemental Sn is a competing phase."], "values": {"plasma_frequency_eV": 4.54, "rms_fermi_velocity_1e5_m_per_s": 9.12, "resistivity_times_mean_free_path_1e-16_ohm_m2": 23.6, "lowest_plasma_frequency_eV": 4.53, "highest_plasma_frequency_eV": 4.55, "resistivity_times_mean_free_path_along_best_axis_1e-16_ohm_m2": 23.6, "resistivity_times_mean_free_path_along_worst_axis_1e-16_ohm_m2": 23.6}, "structure": {"cell": {"a": 4.802, "c": 9.557}, "sites": [["Sr", "1a", 0, 0, 0], ["Ca", "1b", 0, 0, 0.5], ["Sn", "1c", 0.5, 0.5, 0], ["Sn", "1d", 0.5, 0.5, 0.5], ["Sn", "4i", 0, 0.5, 0.2561]], "relaxed_in": "r²SCAN", "starting_structure": "a calculated one from the Alexandria database"}, "ground_state": {"method": "r²SCAN", "program": "dft", "energy_above_hull_meV_per_atom": 69, "magnetic_order": "none"}, "notes_on_the_results": {"notes": ["The plasma frequency is 4.53 eV in the ab plane and 4.55 along c, with a root mean square of 4.54. On their own k-mesh, these sums have 0.26 states per eV and atom at the Fermi level."]}, "run_times": {"this_property": ["r²SCAN single point with band energies, 2 runs (8 atoms, 192 k-points): 17 s (bands at 50 k-points) and 17 s (bands at 105 k-points) on 4 vCPUs (AMD EPYC).", "r²SCAN single point with band energies, 10 runs (8 atoms, 192 k-points): from 9 s (bands at 243 k-points) to 38 s (bands at 2,000 k-points) on 16 vCPUs (AMD EPYC), summing to 3.2 min.", "BoltzTraP2, band interpolation and Boltzmann transport, 5 runs (8 atoms): from 6 s (4 bands, 50 irreducible k-points) to 26 s (5 bands, 1,560 irreducible k-points) on 4 vCPUs (AMD EPYC), summing to 71 s.", "BoltzTraP2, band interpolation and Boltzmann transport (8 atoms, 5 bands, 4,000 irreducible k-points): 2.7 min on 32 vCPUs (AMD EPYC).", "Together these used 2.4 vCPU-hours."]}}